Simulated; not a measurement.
{"formula": "Mg3Rh5P2", "space_group": "P4/mbm", "property": "plasma frequency and Fermi velocity", "method": {"name": "r²SCAN", "program": "The DFT code and BoltzTraP2 26.3.1", "known_error": "In our tests on 28 metals, its plasma frequencies missed the measured ones by 13% in the median and were mostly too high, most of all in the magnets Fe and FeSn, at 1.7 and 2.6 times the measured."}, "notes": ["BoltzTraP2 interpolated the bands from 1252 irreducible k-points. The sums over the Fermi surface are at 300 K, without spin–orbit coupling. The plasma frequency is Drude's, unscreened. All electrons are taken to have one mean free path λ, which isn't calculated. Correlations that make electrons heavier are left out."], "structure": {"cell": {"a": 9.486, "c": 3.281}, "sites": [["Mg", "2a", 0, 0, 0], ["Mg", "4g", 0.1728, 0.6728, 0], ["Rh", "2c", 0, 0.5, 0.5], ["Rh", "8j", 0.0729, 0.2151, 0.5], ["P", "4g", 0.3714, 0.8714, 0]], "relaxed_in": "r²SCAN", "starting_structure": "a calculated one from the Alexandria database"}, "values": {"plasma_frequency_eV": 3.79, "rms_fermi_velocity_1e5_m_per_s": 5.42, "resistivity_times_mean_free_path_1e-16_ohm_m2": 20.1, "lowest_plasma_frequency_eV": 2.11, "highest_plasma_frequency_eV": 5.85, "resistivity_times_mean_free_path_along_best_axis_1e-16_ohm_m2": 8.99, "resistivity_times_mean_free_path_along_worst_axis_1e-16_ohm_m2": 52.4}, "ground_state": {"method": "r²SCAN", "program": "dft", "energy_above_hull_meV_per_atom": 0, "magnetic_order": "none"}, "notes_on_the_results": {"notes": ["The plasma frequency is 2.11 eV in the ab plane and 5.85 along c, with a root mean square of 3.79. On their own k-mesh, these sums have 0.28 states per eV and atom at the Fermi level.", "The resistivity times λ is 52.4 × 10⁻¹⁶ Ω m² in the ab plane and 8.99 along c, with a harmonic mean of 20.1."]}, "run_times": {"this_property": ["r²SCAN single point with band energies, 10 runs (20 atoms, 144 k-points): from 11 s (bands at 90 k-points) to 63 s (bands at 320 k-points) on 16 vCPUs, summing to 5.8 min.", "BoltzTraP2, band interpolation and Boltzmann transport, 5 runs (20 atoms): from 4 s (10 bands, 40 irreducible k-points) to 13 s (13 bands, 1,252 irreducible k-points) on 4 vCPUs (Intel Xeon), summing to 31 s.", "Together these used 94 vCPU-minutes."]}}